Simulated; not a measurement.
{"formula": "ThCo2Sn2", "space_group": "P4/nmm", "property": "Mössbauer parameters", "of": {"nucleus": "119Sn"}, "method": {"name": "r²SCAN", "program": "dft", "known_error": "In our tests its isomer shifts missed 27 measured ones by 0.12 mm/s on average, and its splittings were typically a quarter off, and too large for tin(II)."}, "notes": ["The parameters are for atoms at rest. Velocities are for the γ ray of 23.87 keV. The splitting has the sign of eQVzz, for the excited level's tabulated quadrupole moment Q of −132 mb (Stone, IAEA, INDC(NDS)-0833, 2021). A site's number counts its element's sites in the structure's order.", "The hyperfine field rests on the calculated magnetic order, leaves out its orbital and dipolar parts, and isn't given as a value. At Sb in Pd₂MnSb it was 15% too large (Phys. Rev. C 13, OSTI 7362589).", "The isomer shift is against CaSnO₃ or SnO₂, from the density at the nucleus by a straight line that is fitted to the measured shifts of 27 sites. How well it ranks similar crystals hasn't been tested.", "Spin–orbit coupling is left out, which can move the gradients at and beside Th and Sn. In our tests it moved some heavy elements' by next to nothing, and Bi's in Bi₂Se₃ by over half.", "The gradients are those of the magnetic state, whose order, uneven filling of the orbitals or slight distortion can give a site a gradient or an asymmetry that the structure's symmetry forbids.", "The remaining notes are on the crystal's structure and ground state.", "r²SCAN puts the magnetic metals Cr, Fe and Co too low in energy beside many of their compounds, so one that has been made can seem unstable, most of all where that element is among its competing phases.", "r²SCAN can give a metal moments that are too large, or that the real one lacks, and can choose the wrong order."], "caution": "The crystal's structure or ground state is in some doubt; see the notes after the results.", "structure": {"origin_choice": 2, "cell": {"a": 4.42, "c": 10.199}, "sites": [["Th", "2c", 0.25, 0.25, 0.237], ["Co", "2a", 0.75, 0.25, 0], ["Co", "2c", 0.25, 0.25, 0.6311], ["Sn", "2b", 0.75, 0.25, 0.5], ["Sn", "2c", 0.25, 0.25, 0.8744]], "relaxed_in": "r²SCAN", "starting_structure": "a calculated one from the Materials Project"}, "values": {"sites": {"Sn1": {"isomer_shift_mm_per_s": 1.71, "quadrupole_splitting_mm_per_s": 1.05, "Vzz_1e21_V_per_m2": -12.6, "asymmetry": 0.02, "Vzz_axis": "along c", "contact_hyperfine_field_T": null}, "Sn2": {"isomer_shift_mm_per_s": 1.6, "quadrupole_splitting_mm_per_s": 0.18, "Vzz_1e21_V_per_m2": -2.15, "asymmetry": 0.32, "Vzz_axis": "towards a neighbouring Co", "contact_hyperfine_field_T": null}}, "mean_isomer_shift_mm_per_s": 1.65}, "ground_state": {"method": "r²SCAN", "program": "dft", "energy_above_hull_meV_per_atom": 89, "magnetic_order": "antiferromagnetic"}, "notes_on_the_results": {"notes": ["At Sn1 the calculation gives a contact hyperfine field of size 0.9 T.", "At Sn2 the calculation gives a contact hyperfine field of size 2.4 T.", "By Löwdin's projections, Sn1's valence shell holds 1.37 s and 2.91 p electrons, of which the p orbital along the axis of Vzz holds 1.10 electrons, and the two across it 0.91 each on average; Sn2's valence shell holds 1.36 s and 3.15 p electrons, of which the p orbital along the axis of Vzz holds 1.06 electrons, and the two across it 1.05 each on average. These counts move charge from anions to cations, so they compare only between sites with like neighbours, and to about 0.03 electron. In our tests an imbalance of under 0.2 electron followed the gradient poorly. In a few test crystals an s electron was worth about +3.6 mm/s of shift, and a p electron −0.4.", "The remaining notes are on the crystal's structure and ground state.", "Learned potentials relaxed some other structures of this formula and put them higher, and DFT didn't calculate them, so one may still be lower.", "In its magnetic order, a distortion strains the crystal by up to 0.6% and shifts atoms by up to 0.05 Å, which is averaged out in the structure that is given."]}, "run_times": {"this_property": ["r²SCAN single point with electric field gradients, 2 runs (20 atoms, spin-polarised): 88 s (216 k-points) and 3.0 min (480 k-points) on 16 vCPUs (AMD EPYC).", "r²SCAN single point (20 atoms, 216 k-points, spin-polarised): 1.9 min on 16 vCPUs (AMD EPYC).", "Together these used 1.7 vCPU-hours."]}}